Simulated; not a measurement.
{"formula": "K3Na(SeO4)2", "space_group": "P-3m1", "property": "Seebeck coefficient against doping and temperature", "of": {"carriers": "electrons"}, "method": {"name": "Boltzmann equation at a constant relaxation time, on HSE06's bands with spin–orbit coupling, as our own script fitted them to its levels and r²SCAN's", "program": "The DFT code and BoltzTraP2 26.3.1", "known_error": "In our only tests with gaps over 1 eV in r²SCAN, on three oxides and TiCoSb, whose gaps reach 2.2 eV, it fell short of all 14 measured coefficients, typically by a third."}, "notes": ["BoltzTraP2 interpolated the bands from 49 k-points that symmetry leaves distinct, and misses further points near the edges by about 2 meV.", "Each mass is that of one parabolic band with as many electrons and the same conductivity or Seebeck coefficient.", "The values without an axis are for grains of all orientations side by side.", "While one sign of carrier conducts, the coefficient depends on how the relaxation time changes with energy, and not on its length. The second set of values has scattering in proportion to the density of states, which in doped crystals missed measurements by more, nearly always falling short, and sometimes had the wrong sign.", "The highest power factor is sought among the dopings of 10¹⁷ to 10²¹ per cm³ that give the coefficient the carriers' own sign, and leave the Fermi level within 0.5 eV of the gap.", "Doping only moves the Fermi level in the static crystal's bands, which is crude at 10²¹ per cm³. Phonon drag and polarons are left out, and whether the crystal can be so doped or so heated isn't calculated.", "The remaining notes are on the crystal's structure and ground state.", "A measured crystal that otherwise matches it is reported with a distortion to a lower symmetry, which the calculated one lacks.", "The gap in r²SCAN is typically 20 to 30% too narrow, by our tests."], "caution": "Some of these results are doubtful; see the notes after them.", "structure": {"cell": {"a": 5.84, "c": 7.478}, "sites": [["K", "1a", 0, 0, 0], ["K", "2d", "1/3", "2/3", 0.3373], ["Na", "1b", 0, 0, 0.5], ["Se", "2d", "1/3", "2/3", 0.778], ["O", "2d", "1/3", "2/3", 0.9956], ["O", "6i", 0.181, 0.819, 0.698]], "relaxed_in": "r²SCAN", "starting_structure": "a calculated one from the Materials Project"}, "values": {"net_doping_per_cm3": [1e+18, 1e+19, 1e+20, 1e+21], "seebeck_coefficient_microvolt_per_K": {"300 K": [-413, -221, -72, null], "600 K": [-502, -306, -130, null], "900 K": [-556, -359, -174, null]}, "seebeck_coefficient_with_scattering_by_density_of_states_microvolt_per_K": {"300 K": [-362, -178, -46, null], "600 K": [-453, -259, -92, null], "900 K": [-505, -308, -128, null]}, "seebeck_coefficient_by_axis_microvolt_per_K": {"a": {"300 K": [-413, -221, -73, null], "600 K": [-503, -307, -131, null], "900 K": [-556, -360, -174, null]}, "c": {"300 K": [-413, -221, -71, null], "600 K": [-501, -305, -129, null], "900 K": [-554, -358, -172, null]}}, "conductivity_over_relaxation_time_1e18_per_ohm_m_s": {"300 K": [0.052, 0.52, 5.0, null], "600 K": [0.05, 0.5, 4.9, null], "900 K": [0.049, 0.49, 4.7, null]}, "conductivity_over_relaxation_time_by_axis_1e18_per_ohm_m_s": {"a": {"300 K": [0.053, 0.53, 5.1, null], "600 K": [0.051, 0.51, 5.0, null], "900 K": [0.05, 0.5, 4.8, null]}, "c": {"300 K": [0.05, 0.5, 4.8, null], "600 K": [0.049, 0.48, 4.7, null], "900 K": [0.047, 0.47, 4.5, null]}}, "fermi_level_above_the_conduction_band_bottom_eV": {"300 K": [-0.06, 0.01, 0.14, null], "600 K": [-0.17, -0.05, 0.12, null], "900 K": [-0.31, -0.12, 0.1, null]}, "conductivity_mass_in_electron_masses": {"300 K": [0.54, 0.54, 0.57, null], "600 K": [0.56, 0.56, 0.58, null], "900 K": [0.58, 0.58, 0.6, null]}, "seebeck_mass_in_electron_masses": {"300 K": [0.53, 0.54, 0.53, null], "600 K": [0.54, 0.54, 0.54, null], "900 K": [0.54, 0.54, 0.55, null]}, "highest_power_factor_over_relaxation_time_1e10_W_per_m_K2_s": {"300 K": 3.0, "600 K": 8.3, "900 K": 15}, "doping_at_that_power_factor_per_cm3": {"300 K": 3e+19, "600 K": 9e+19, "900 K": 2e+20}, "seebeck_coefficient_at_that_power_factor_microvolt_per_K": {"300 K": -139, "600 K": -135, "900 K": -137}, "gap_of_these_bands_eV": 5.96}, "ground_state": {"method": "r²SCAN", "program": "dft", "energy_above_hull_meV_per_atom": 0, "magnetic_order": "none"}, "notes_on_the_results": {"notes": ["The bands are r²SCAN's, corrected by a fit to HSE06's own levels at 36 k-points. Near the edges the fit misses a point that is left out of it by about 1 meV, on average.", "The bands have a gap of 5.96 eV, against a gap of 4.70 eV in r²SCAN with spin–orbit coupling.", "Within 0.3 eV of their bottom, the conduction bands have minima at Γ (one valley).", "A null Seebeck coefficient at one doping is where the Fermi level would lie over 0.5 eV beyond the gap, which wasn't calculated."]}, "run_times": {"this_property": ["r²SCAN+SOC single point with band energies, 5 runs (14 atoms, 48 k-points): from 7 s (bands at 6 k-points) to 15 s (bands at 43 k-points) on 16 vCPUs (AMD EPYC), summing to 46 s.", "Gaussian-process model of a hybrid's correction to the bands, 3 runs: 1 s each on 4 vCPUs (AMD EPYC), summing to 3 s.", "HSE06+SOC single point with band energies, 2 runs (14 atoms, 18 k-points, light settings): 72 s (bands at 12 k-points) and 2.8 min (bands at 18 k-points) on 16 vCPUs (AMD EPYC).", "BoltzTraP2, band interpolation and Boltzmann transport (14 atoms, 11 bands, 49 irreducible k-points): 6 s on 4 vCPUs (AMD EPYC).", "BoltzTraP2, band interpolation and search for valleys (14 atoms, 11 bands, 49 irreducible k-points): 3 s on 4 vCPUs (AMD EPYC).", "Together these used 77 vCPU-minutes."]}}